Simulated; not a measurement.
{"formula": "URu6P4", "space_group": "P-6m2", "property": "Bader charges", "method": {"name": "r²SCAN, with Bader's analysis of the density", "program": "our DFT code", "known_error": "In our tests on over 100 crystals, our DFT code's and VASP's mean charges of an element differed by 0.01 e in the median, and by about 0.3 e at most, in perchlorates, where our DFT code's match a calculation with all the electrons."}, "notes": ["Sites are numbered by element in the order of the structure's list, and are given only where an element's atoms differ by 0.05 e or more.", "A Bader charge is not an oxidation state: in a salt it's usually smaller, and in an alloy it also counts how the atoms share the space.", "Our own script averages the atoms' charges, and gives any maximum of the density on a bond between two like atoms of a non-metal or metalloid to those atoms.", "Electrons between the atoms, as in an electride, count as an atom's unless the density has a maximum there.", "The values leave out spin–orbit coupling.", "The remaining notes are on the crystal's structure and ground state.", "A partly filled 5f shell has several states in r²SCAN, and a calculation can end in one that is up to 0.1 eV per atom above the lowest, with another gap and another ranking of the magnetic orders. In our tests, r²SCAN's volumes for metals with moments on uranium ran from 4% too small to 7% too large.", "DFT can miss strong correlation in the 5f bands of uranium, so the real states at the Fermi level may be quite different.", "r²SCAN can give a metal moments that are too large, or that the real one lacks, and can choose the wrong order."], "caution": "The crystal's structure or ground state is in some doubt; see the notes after the results.", "values": {"mean_charges_e": {"U": 1.68, "Ru": -0.04, "P": -0.37}, "charges_of_unlike_sites_e": {"Ru1": 0.07, "Ru2": -0.14, "P1": -0.26, "P2": -0.4}, "mean_basin_volumes_Å3": {"U": 18.1, "Ru": 14.1, "P": 12.8}}, "structure": {"cell": {"a": 6.885, "c": 3.742}, "sites": [["U", "1a", 0, 0, 0], ["Ru", "3j", 0.533, 0.467, 0], ["Ru", "3k", 0.1974, 0.8026, 0.5], ["P", "1c", "1/3", "2/3", 0], ["P", "3k", 0.8065, 0.1935, 0.5]], "relaxed_in": "r²SCAN", "starting_structure": "a calculated one from the Alexandria database"}, "ground_state": {"method": "r²SCAN", "program": "our DFT code", "energy_above_hull_meV_per_atom": 0, "magnetic_order": "ferromagnetic"}, "notes_on_the_results": {"notes": ["The remaining notes are on the crystal's structure and ground state.", "The ground state's moments on uranium are the spins alone, without the orbital moments that spin–orbit coupling brings. The real moments on uranium, and their order, may be quite different, and in many such metals they vanish."]}, "run_times": {"this_property": ["Our DFT code, r²SCAN single point with Bader charges (11 atoms, 1,024 k-points, spin-polarised): 3.1 min on 16 vCPUs (Intel Xeon)."]}}